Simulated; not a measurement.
{"formula": "CeBiOS2", "space_group": "P4/nmm", "property": "relaxed structure and formation energy", "method": {"name": "r²SCAN+rVV10", "program": "dft", "known_error": "On layered crystals in our tests, it missed measured formation enthalpies by 0.08 eV per atom and volumes by 1.9% on average."}, "notes": ["A learned potential took the relaxation's first steps, and DFT finished it. No distortion of lower symmetry was looked for, except any that an order of spins or orbitals brings, so the crystal may be unstable against one.", "The values with spin–orbit coupling rest on a further run, with no atom moved and the spins started along c. All the others leave it out. In our tests on four compounds of Pb, formation energies lay 0.12 eV per atom below measured enthalpies on average without the coupling, and 0.03 below with it.", "The hull is built from a list of measured and predicted phases of these elements, in the same method. Most of those were relaxed by a learned potential and then loosely by DFT, which in a few left the potential's cell as it was.", "Without spin–orbit coupling, which lowers free atoms of Tl, Pb, Bi and Po, the cohesive energy is too high.", "The states at the Fermi level are averaged over about 0.1 eV.", "A label such as S1 counts that element's sites, in the structure's order.", "Our list of phases has no other structure of this formula, so none was compared.", "r²SCAN leaves the 4f electron of trivalent Ce at the Fermi level, which can make an insulator a metal. A partly filled 4f shell has several states in r²SCAN, and a calculation can end in one that is up to 0.1 eV per atom above the lowest.", "r²SCAN+rVV10 can give a metal moments that are too large, or that the real one lacks, and can choose the wrong order.", "The moment on Ce is the spin alone, without the orbital moment, which opposes the spin and is usually larger."], "caution": "Some of these results are doubtful; see the notes after them.", "values": {"formation_energy_eV_per_atom": -1.953, "energy_above_hull_meV_per_atom": 6, "cohesive_energy_eV_per_atom": 5.13, "band_gap_eV": 0.0, "states_at_fermi_level_per_eV_per_atom": 0.73, "unenhanced_sommerfeld_coefficient_mJ_per_K2_per_mol_of_atoms": 1.73, "density_g_per_cm3": 6.57, "volume_Å3_per_atom": 21.7, "magnetic_order": "ferromagnetic", "kind_of_order_is_decided_in_this_method": false, "net_moment_μB_per_formula_unit": 0.79, "formation_energy_with_spin_orbit_eV_per_atom": -1.914, "band_gap_with_spin_orbit_eV": 0.0, "states_at_fermi_level_with_spin_orbit_per_eV_per_atom": 0.72, "dimensions_of_bonding": 2, "is_polar": false, "nearest_neighbours_Å": {"Ce–O": 2.35, "Bi–S": 2.55}, "neighbours": {"Ce": "4 O at 2.35 Å and 4 S at 3.11 Å [1 more S at 3.78 Å]", "Bi": "6 S (1 at 2.55, 4 at 2.83 and 1 at 3.26 Å)", "O": "4 Ce at 2.35 Å", "S1": "5 Bi (4 at 2.83 and 1 at 3.26 Å)", "S2": "1 Bi at 2.55 Å and 4 Ce at 3.11 Å"}, "shortest_distances_of_other_pairs_Å": {"Ce–Ce": 3.76, "Bi–Bi": 4.0}, "lowest_mixture_of_other_formulas": [{"formula": "Ce4O4S3", "space_group": "Pbam", "share_of_atoms": 0.55, "formation_energy_eV_per_atom": -3.218, "structure_is_from": "the Materials Project"}, {"formula": "Bi2S3", "space_group": "Pnma", "share_of_atoms": 0.417, "formation_energy_eV_per_atom": -0.454, "structure_is_from": "the Materials Project"}, {"formula": "Bi", "share_of_atoms": 0.033}], "energy_above_that_mixture_meV_per_atom": 6}, "structure": {"origin_choice": 2, "cell": {"a": 3.995, "c": 13.593}, "sites": [["Ce", "2c", 0.25, 0.25, 0.0911], ["Bi", "2c", 0.25, 0.25, 0.6253], ["O", "2a", 0.75, 0.25, 0], ["S", "2c", 0.25, 0.25, 0.3855], ["S", "2c", 0.25, 0.25, 0.813]], "relaxed_in": "r²SCAN+rVV10", "before_relaxation": {"source": "a calculated one from the Materials Project", "space_group": "P4/nmm", "origin_choice": 2, "cell": {"a": 4.016, "c": 13.615}, "sites": [["Ce", "2c", 0.25, 0.25, 0.0907], ["Bi", "2c", 0.25, 0.25, 0.6243], ["O", "2a", 0.75, 0.25, 0], ["S", "2c", 0.25, 0.25, 0.381], ["S", "2c", 0.25, 0.25, 0.8149]]}}, "notes_on_the_results": {"notes": ["Through its 4 O and 4 S, Ce shares faces with 4 Ce, edges with 4 Ce, and corners with 4 Ce and 4 Bi. Through its 6 S, Bi shares edges with 8 Bi, and corners with 4 Ce and 4 Bi (Bi–S–Bi 174°).", "The strongest bonds, judged by their lengths, form layers, and the shortest contact between those is Bi–S at 3.26 Å.", "The formation energy is relative to fcc Ce, rhombohedral Bi, O₂ molecules and orthorhombic S₈.", "The relaxed crystal is itself among the listed phases, one from the Materials Project, and the Materials Project or the COD lists a sample in its space group.", "The magnetic order is undecided, since the lowest states are too close to rank with confidence.", "A distortion to a lower symmetry strains the crystal by up to 0.4%, which is averaged out in the structure that is given."]}, "run_times": {"relaxation_and_ground_state": ["r²SCAN+rVV10 single point, 10 runs (10 atoms): from 36 s (196 k-points, light settings) to 2.4 min (100 k-points, spin-polarised, light settings) on 4 vCPUs (AMD EPYC), summing to 13 min.", "r²SCAN+rVV10 single point, 10 runs (spin-polarised): from 30 s (20 atoms, 98 k-points, light settings) to 2.7 min (20 atoms, 128 k-points, light settings) on 16 vCPUs, summing to 14 min.", "r²SCAN+rVV10 relaxation, 8 runs (spin-polarised): from 81 s (10 atoms, 400 k-points, 4 steps) to 26 min (20 atoms, 192 k-points, 9 steps) on 16 vCPUs (AMD EPYC), summing to 76 min.", "r²SCAN+rVV10 relaxation (20 atoms, 84 k-points, spin-polarised, 20 steps): 18 min on 32 vCPUs (AMD EPYC).", "r²SCAN+rVV10 relaxation, with its SCF unconverged (20 atoms, 84 k-points, spin-polarised): 2.4 min on 16 vCPUs (AMD EPYC).", "r²SCAN+rVV10 single point with band energies (10 atoms, 396 k-points, bands at 262 k-points, spin-polarised): 93 s on 16 vCPUs (AMD EPYC).", "r²SCAN+rVV10 single point with density of states (10 atoms, 96 k-points, 768-point k-mesh for the density of states, spin-polarised): 77 s on 16 vCPUs (AMD EPYC).", "r²SCAN+rVV10+SOC single point with density of states (10 atoms, 96 k-points, 768-point k-mesh for the density of states): 4.0 min on 16 vCPUs (AMD EPYC).", "Together these used 37 vCPU-hours."]}}